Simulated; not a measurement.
{"formula": "Rb2PtI6", "space_group": "Fm-3m", "property": "band gap", "method": {"name": "HSE06, without phonons or spin–orbit coupling, but for the values that name the coupling", "program": "dft", "known_error": "In our tests on nine compounds of Pd, Pt or Ir without moments, none an oxide, fluoride or chloride, HSE06 missed the measured gap by 0.3 eV on average, either way."}, "notes": ["The change that spin–orbit coupling makes to the gap is from HSE06 made self-consistent with it."], "structure": {"cell": {"a": 11.178}, "sites": [["Rb", "8c", 0.25, 0.25, 0.25], ["Pt", "4a", 0, 0, 0], ["I", "24e", 0.2403, 0, 0]], "relaxed_in": "r²SCAN+rVV10", "starting_structure": "a measured one from the Crystallography Open Database"}, "values": {"band_gap_eV": 1.02, "gap_type": "indirect", "valence_top_at": "Γ", "conduction_bottom_at": "X", "least_direct_gap_eV": 1.05, "least_direct_gap_at": "X", "band_gap_with_spin_orbit_eV": 0.91, "least_direct_gap_with_spin_orbit_eV": 1.09}, "measured": ["Measured: band gap 1.33 eV (powder).", "Measured: optical gap 1.33 eV (powder)."], "ground_state": {"method": "r²SCAN+rVV10", "program": "dft", "energy_above_hull_meV_per_atom": 0, "band_gap_eV": 0.45, "band_gap_with_spin_orbit_eV": 0.37, "magnetic_order": "none"}, "notes_on_the_results": {"notes": ["The coupling changes the ground state's gap, and its direct gaps on average, by so little that the bands are taken not to be inverted by it.", "The remaining notes are on the crystal's structure and ground state.", "An estimate puts this formula's other structure higher. It rests on a stored DFT result in the DFT code's r²SCAN, shifted by a fit to the scale of the DFT code's r²SCAN+rVV10. Only the shift depends on a structure that a learned potential relaxed."]}, "run_times": {"this_property": ["HSE06 single point (9 atoms, 4×4×4 k-mesh): 21 s on 16 vCPUs (AMD EPYC).", "HSE06 single point with band energies (9 atoms, 3×3×3 k-mesh, bands at 3 k-points): 23 s on 16 vCPUs (AMD EPYC).", "HSE06+SOC single point with band energies (9 atoms, 3×3×3 k-mesh, bands at 1 k-point): 92 s on 32 vCPUs (AMD EPYC).", "Together these used 61 vCPU-minutes."]}}